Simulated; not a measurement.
{"property": "how strain changes a hop's barrier", "host": "β-Ga2O3", "formula": "Ga2O3", "defect": "an interstitial Ni", "symbol": "Ni_i", "method": "Plane-wave PAW DFT, in a supercell of 170 sites with one k-point away from Γ, Gaussian smearing of 0.01 eV and no symmetry, at 0 K and without vibrations, dispersion or spin–orbit coupling. The starts are the lowest form and the highest saddle of the lowest path for long-range travel that a search with elastic bands had found in r²SCAN, without strain and with an older build. r²SCAN relaxed the atoms to 0.005 eV/Å without strain, and to 0.01 at each strain of the series. The saddle, to twice those forces, came from a minimum-mode search that tested its curvature and order once but not its ends, and was mostly followed by relaxations across that mode and our own Newton steps along it. HSE06 and PBEsol each moved the atoms again, without strain. Each method has its own lattice and elastic constants, and its cutoff's middle is 570 eV in r²SCAN, 510 eV in HSE06 and 510 eV in PBEsol. Each relaxed cell was searched for lower electronic states, with an open shell's net spin held. A strained one starts from the unstrained structure and magnetic order, so another form may come lower under strain. Dipoles come from the stress less the perfect supercell's, averaged over the defect's own symmetry. Charged formation energies have Kumagai and Oba's correction, with r²SCAN's static permittivity and its slope in the strain. Their dipoles take the band edge's own slope, in place of the program's estimated offset. A barrier is a plain difference of energies.", "known_error": "This kind missed its check against measurements. The main methods missed five measured migration volumes, all small, by 93% of their mean size on average. Only one was in a host with a gap, germanium, where r²SCAN has the right sign but over twice the size. No saddle's anisotropy was checked. A migration volume can depend on the supercell's size, mostly in oxides and Ge. In r²SCAN a larger supercell changed 13 of 77 migration volumes by over 10% and 0.5 Å³, with a median of 19% among those. Ten of them were among the 32 in oxides, and two among the five in Ge.", "definitions": "Strain and stress are positive in tension. The conventional cell's a lies along x and its b in the plane of x and y, and tensors are listed as xx, yy, zz, yz, xz and xy. The elastic dipole is minus the formation energy's slope in the strain, with the atoms' chemical potentials fixed. The relaxation volume is that energy's slope in the pressure, where 1 Å³ is 6.24 meV/GPa. It's the crystal's change of volume at a fixed number of sites. An atom's listed neighbours are only its nearest, and may leave out bonds that are over about a tenth longer. A charged defect's values depend on where its electrons go, and have the Fermi level tied to the valence band's top unless they name the conduction band. Where a strain splits either edge, dipoles and slopes take its mean. The barrier is the saddle's energy over the lowest form's, which needn't lie beside it, and leaves out the defect's formation. The migration dipole is the saddle's less the mean over the lowest form's orientations, and a positive migration volume means that pressure raises the barrier. Under biaxial strain the crystal is a film on the named plane with a free face, and under uniaxial stress a bar along the named direction with free sides, both by linear elasticity.", "notes": ["Another saddle on the path lay within 0.15 eV of this one, and could become the highest under strain.", "This charge needn't be the stable one at a given Fermi level.", "Without strain, one such path runs only along one line, or any equivalent one, and the search found none as low that spreads further.", "All the methods share a supercell and k-point that needn't have the host's symmetry. Where an unpaired electron has nearly equal orbitals to choose from, that can pick one or turn the dipole."], "host_crystal": {"space_group": "C2/m", "a_b_c_Å": {"r²SCAN": [12.256, 3.04, 5.809], "HSE06": [12.279, 3.042, 5.808], "PBEsol": [12.279, 3.047, 5.81]}, "β_in_r²SCAN_degrees": 103.8, "volume_per_atom_Å3": {"r²SCAN": 10.51, "HSE06": 10.53, "PBEsol": 10.56}, "bulk_modulus_GPa": {"r²SCAN": 181, "HSE06": 181, "PBEsol": 168}, "elastic_constants_in_r²SCAN_GPa": {"C11": 243, "C12": 126, "C13": 138, "C15": -20, "C22": 355, "C23": 84, "C25": 13, "C33": 355, "C35": 9, "C44": 55, "C46": 19, "C55": 74, "C66": 99}, "band_gap_eV": {"r²SCAN": 3.02, "HSE06": 4.19, "PBEsol": 2.23}, "gap_under_pressure_meV_per_GPa": {"r²SCAN": 45.0, "HSE06": 46.3, "PBEsol": 45.6}}, "lowest_form": {"charge": 1, "net_spin_μB": 1, "structure_in_r²SCAN": {"point_group_within_0.04_Å": "1", "in_words": "One Ni lies between the sites, with 2 O at 1.82 to 1.88 Å, 1 O at 2.06 Å and 3 Ga at 2.38 to 2.50 Å. The largest moments, in μB, are 0.90 on Ni.", "nearest_atoms_Å": ["Ni 0.00 0.00 0.00", "O -1.66 -0.33 0.68", "O 1.29 1.25 -0.55", "O 1.07 -1.68 -0.54", "Ga -1.99 -0.29 -1.28", "Ga 1.63 1.27 1.34", "Ga 1.58 -0.28 -1.92"]}, "Bader_charges_and_volumes_in_r²SCAN": "Ni +0.65 e and 11.0 Å³; the perfect host's Ga +1.99 e and 7.7 Å³; the perfect host's O -1.33 e and 12.4 Å³", "elastic_dipole_eV": {"r²SCAN": [14.4, 7.4, 13.8, 0.1, 0.5, 2.4], "HSE06": [14.8, 7.7, 12.5, 0.0, 0.8, 0.4], "PBEsol": [12.6, 6.7, 13.1, 0.1, 0.8, 2.8]}, "relaxation_volume_Å3": {"r²SCAN": 10.9, "HSE06": 10.8, "PBEsol": 10.6}, "relaxation_volume_with_the_Fermi_level_at_the_conduction_band_Å3": {"r²SCAN": 18.1, "HSE06": 18.2, "PBEsol": 17.9}}, "saddle": {"charge": 1, "net_spin_μB": 1, "structure_in_r²SCAN": {"point_group_within_0.04_Å": "-1", "in_words": "One Ni lies between the sites, with 2 O at 1.82 Å and 2 Ga at 2.39 Å. The host's other largest moves are O by 0.31 Å and O by 0.31 Å. The largest moments, in μB, are 0.87 on Ni.", "nearest_atoms_Å": ["Ni 0.00 0.00 0.00", "O -1.51 -0.82 0.61", "O 1.51 0.82 -0.61", "Ga -1.83 -0.79 -1.32", "Ga 1.83 0.79 1.32"]}, "Bader_charges_and_volumes_in_r²SCAN": "Ni +0.64 e and 11.0 Å³", "elastic_dipole_eV": {"r²SCAN": [14.3, 6.5, 13.1, 0.1, 0.7, 4.1], "HSE06": [14.8, 6.9, 11.4, 0.3, 1.0, 4.0], "PBEsol": [12.6, 5.7, 12.4, 0.0, 0.8, 3.8]}, "relaxation_volume_Å3": {"r²SCAN": 10.4, "HSE06": 10.3, "PBEsol": 10.1}, "relaxation_volume_with_the_Fermi_level_at_the_conduction_band_Å3": {"r²SCAN": 17.6, "HSE06": 17.7, "PBEsol": 17.4}}, "hop": {"largest_moves_between_its_ends": "Ni by (-0.3, 2.1, 0.1) Å", "barrier_eV": {"r²SCAN": 0.08, "HSE06": 0.09, "PBEsol": 0.08}, "migration_dipole_eV": {"r²SCAN": [-0.1, -0.9, -0.7, 0.1, 0.2, 4.1], "HSE06": [0.0, -0.8, -1.1, 0.3, 0.2, 4.0], "PBEsol": [0.0, -1.0, -0.7, 0.0, 0.0, 3.8]}, "migration_volume_Å3": {"r²SCAN": -0.4, "HSE06": -0.5, "PBEsol": -0.5}, "slopes_of_the_barrier": {"meV_per_%_of_biaxial_strain": {"(0 0 1)": {"r²SCAN": 6, "HSE06": 1, "PBEsol": 6}}, "meV_per_%_of_strain_under_uniaxial_stress": {"[1 0 0]": {"r²SCAN": -4, "HSE06": -6, "PBEsol": -5}}}, "classical_rates_with_an_assumed_prefactor_of_1e13_per_s": {"at_400_°C": "A method's barrier is under 3 kT, so such a rate doesn't apply.", "at_1000_°C": "A method's barrier is under 3 kT, so such a rate doesn't apply."}}, "agreement_of_the_methods": "Each of the defect's volumes and slopes has 3 methods. Of the 4 that aren't close to zero, they agree on every sign, and their range is a median 2% of the largest size.", "series_in_r²SCAN": {"hydrostatic_pressure": {"volume_change_%": [-1.5, 0.0, 1.5], "pressure_GPa": [2.8, 0.0, -2.63], "lowest_form": {"mean_distance_from_Ni_to_its_2_nearest_O_Å": [1.843, 1.852, 1.86]}, "saddle": {"mean_distance_from_Ni_to_its_2_nearest_O_Å": [1.817, 1.821, 1.825]}, "barrier_eV": [0.076, 0.084, 0.091]}, "biaxial_strain_on_(0 0 1)": {"strain_%": [-2.0, -1.0, 0.0, 1.0, 2.0], "stress_GPa": [-6.97, -3.54, 0.0, 3.55, 7.05], "volume_change_per_unit_strain": 1.37, "lowest_form": {"mean_distance_from_Ni_to_its_2_nearest_O_Å": [1.829, 1.84, 1.852, 1.863, 1.873]}, "saddle": {"mean_distance_from_Ni_to_its_2_nearest_O_Å": [1.807, 1.814, 1.821, 1.828, 1.838]}, "barrier_eV": [0.065, 0.076, 0.084, 0.087, 0.081]}, "uniaxial_stress_along_[1 0 0]": {"strain_%": [-1.0, 0.0, 1.0], "stress_GPa": [-1.54, 0.0, 1.56], "volume_change_per_unit_strain": 0.38, "lowest_form": {"mean_distance_from_Ni_to_its_2_nearest_O_Å": [1.849, 1.852, 1.855]}, "saddle": {"mean_distance_from_Ni_to_its_2_nearest_O_Å": [1.818, 1.821, 1.823]}, "barrier_eV": [0.088, 0.084, 0.08]}}, "run_times": ["r²SCAN relaxation and search for lower states of the perfect supercell, in the DFT code (170 atoms): 139 s on 8 vCPUs (AMD EPYC).", "r²SCAN relaxation and search for lower states, in the DFT code (171 atoms): 438 s on 8 vCPUs (Intel Xeon).", "r²SCAN relaxations and searches for lower states under strain of the perfect supercell, in the DFT code, 3 runs (170 atoms): 254 to 506 s each on 8 vCPUs (AMD EPYC).", "r²SCAN relaxations and searches for lower states under strain, in the DFT code (171 atoms): 4,009 s on 8 vCPUs (AMD EPYC 9755).", "r²SCAN saddle search and search for lower states, in the DFT code (171 atoms): 5,597 s on 8 vCPUs (Intel Xeon).", "r²SCAN saddle searches and searches for lower states under strain, in the DFT code (171 atoms): 5,003 s on 8 vCPUs (AMD EPYC 9755).", "HSE06 relaxation and search for lower states of the perfect supercell, in the DFT code (170 atoms): 29 s on one H200.", "HSE06 relaxation and search for lower states, in the DFT code (171 atoms): 1,956 s on 16 vCPUs (Intel Xeon).", "HSE06 saddle search and search for lower states, in the DFT code (171 atoms): 5,626 s on 16 vCPUs (Intel Xeon).", "PBEsol relaxation and search for lower states of the perfect supercell, in the DFT code (170 atoms): 99 s on 8 vCPUs (AMD EPYC).", "PBEsol relaxation and search for lower states, in the DFT code (171 atoms): 231 s on 8 vCPUs (AMD EPYC).", "PBEsol saddle search and search for lower states, in the DFT code (171 atoms): 348 s on 8 vCPUs (AMD EPYC 9755)."]}